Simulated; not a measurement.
{"formula": "K4CuMg3F12", "space_group": "Im-3m", "property": "magnetic ground state among collinear orders", "method": {"name": "r²SCAN", "program": "dft", "known_error": "On insulators without a U in our tests, it told rightly whether a magnet has a net moment or is an antiferromagnet in 124 of 135, missed measured ordered moments by 0.4 μB on average, and gave an order to 9 of 22 that really have none. Its competing phases and elements may have used any of our builds. Put on one zero, their energies agreed within 0.13 meV per atom in nine of ten, but about one magnetic run in fifty ended in another state."}, "notes": ["The moments are spins alone, and a site's is that within a sphere whose radius is about 0.4 of its atom's shortest bond.", "A label such as F2 counts that element's sites, in the structure's order."], "caution": "Some of these results are doubtful; see the notes after them.", "structure": {"cell": {"a": 7.991}, "sites": [["K", "8c", 0.25, 0.25, 0.25], ["Cu", "2a", 0, 0, 0], ["Mg", "6b", 0, 0.5, 0.5], ["F", "12d", 0.25, 0, 0.5], ["F", "12e", 0.2523, 0, 0]], "relaxed_in": "r²SCAN", "starting_structure": "a calculated one from the Alexandria database"}, "values": {"magnetic_order": "ferromagnetic", "kind_of_order_is_decided_in_this_method": false, "net_moment_μB_per_formula_unit": 1.0, "magnetisation_T": 0.046, "site_moments_μB": {"Cu": 0.8, "F2": [0.05, 0.02]}}, "ground_state": {"method": "r²SCAN", "program": "dft", "energy_above_hull_meV_per_atom": 14}, "notes_on_the_results": {"notes": ["The lowest orders that were compared lie within 1 meV per magnetic atom of each other, so in this method the crystal would order only below about 10 K, if at all, unless other pairs of spins couple more strongly.", "The magnetic order is undecided, since the lowest states are too close to rank with confidence. One of them has opposed spins and no net moment, and the values are for another.", "No state is clearly lower than this one, of those found from 11 collinear starts. With the two compared states relaxed and with the full k-points, the best other state, in which the share of Cu–Cu pairs that are opposed is half at 6.92 Å, lies 0.1 meV per Cu lower. That is so slight that parallel spins are shown by convention.", "Parallel spins gain 262 meV per Cu on leaving the crystal's symmetry, under which the electrons share a degenerate level's orbitals equally. That comes from filling some of those orbitals rather than others, together with the distortion, and mostly from the filling if the atoms hardly move.", "A distortion to a lower symmetry strains the crystal by up to 1.5% and shifts atoms by up to 0.07 Å, which is averaged out in the structure that is given. Before that averaging, Cu has 6 F (2 at 1.91 and 4 at 2.07 Å).", "Without a U, the gap in r²SCAN of a compound with moments on an open d shell can be several times too narrow."]}}